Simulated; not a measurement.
{"formula": "NaSc(SeO3)2", "space_group": "Pnma", "property": "relaxed structure and ground state", "method": {"name": "MS2", "program": "VASP 6.6.1", "in_general": "The crystal is relaxed with density functional theory in VASP, a plane-wave PAW code, using MS2, a meta-GGA functional, with spin. DFT starts from a learned potential's guess (PET-MAD or PET-OMat) where that lies near the starting structure, and from the starting structure too where the guess goes far. A few collinear magnetic orders are tried wherever a moment survives, and the relaxation keeps the starting symmetry unless such an order lowers it. All this is at 0 K, for perfectly ordered crystals, without zero-point energy, spin–orbit coupling, a Hubbard U or long-range dispersion forces. VASP gives the energies, forces and stresses, and our own optimiser moves the atoms and the cell, with the stress corrected for the finite cutoff. In our tests, runs on one structure settled in states up to 0.17 eV per atom apart, and volumes were up to 8% too small."}, "values": {"volume_Å3_per_atom": 14.37, "density_g_per_cm3": 3.72, "formation_energy_eV_per_atom": -1.795, "band_gap_eV": 4.27, "least_direct_gap_eV": 4.31, "magnetic_order": "none"}, "structure": {"cell": {"a": 12.8, "b": 5.494, "c": 8.172}, "sites": [["Na", "4c", 0.1066, 0.25, 0.0132], ["Sc", "4c", 0.4006, 0.25, 0.1988], ["Se", "4c", 0.2082, 0.25, 0.4933], ["Se", "4c", 0.4297, 0.25, 0.7826], ["O", "4c", 0.3365, 0.25, 0.4366], ["O", "4c", 0.4776, 0.25, 0.9764], ["O", "8d", 0.0032, 0.5124, 0.1966], ["O", "8d", 0.2109, 0.0066, 0.6231]], "relaxed_in": "MS2", "starting_structure": "a measured one from the Crystallography Open Database", "before_relaxation": {"space_group": "Pnma", "cell": {"a": 12.807, "b": 5.465, "c": 8.141}, "sites": [["Na", "4c", 0.1139, 0.25, 0.0119], ["Sc", "4c", 0.4001, 0.25, 0.1999], ["Se", "4c", 0.2076, 0.25, 0.4948], ["Se", "4c", 0.4312, 0.25, 0.7818], ["O", "4c", 0.3338, 0.25, 0.4359], ["O", "4c", 0.4751, 0.25, 0.9762], ["O", "8d", 0.0029, 0.5123, 0.1993], ["O", "8d", 0.2102, 0.0089, 0.6233]]}}, "measured": ["Measured at 298 K: a = 12.807 Å, b = 5.465 Å and c = 8.141 Å (Song and Ok, Inorganic Chemistry, 2015; COD 4342919). The relaxed volume is 0.9% larger. In the measured cell, the relaxed fractional coordinates put every atom within 0.10 Å of its measured place."], "notes_on_the_results": {"notes": ["Relaxed NaSc(SeO₃)₂: space group Pnma, 40 atoms in the primitive cell, 14.37 Å³ per atom, 3.72 g/cm³", "Neighbours: Na has 8 O at 2.47 to 2.91 Å [1 more O at 3.48 Å]. Sc has 6 O at 2.07 to 2.13 Å [ScO₆ octahedron, angles 83 to 95°]. Se1 and Se2 have 3 O at 1.70 to 1.71 Å [SeO₃ trigonal pyramid]. O1 has 1 Se at 1.71 Å, 1 Sc at 2.11 Å (Se–O–Sc 129°) and 2 Na at 2.91 Å. O2 has 1 Se at 1.70 Å and 1 Sc at 2.07 Å (Se–O–Sc 130°). O3 has 1 Se at 1.71 Å, 1 Sc at 2.13 Å (Se–O–Sc 131°) and 2 Na at 2.47 and 2.57 Å. O4 has 1 Se at 1.71 Å, 1 Sc at 2.10 Å (Se–O–Sc 134°) and 1 Na at 2.87 Å. The shortest Na–Sc distance is 3.53 Å and Na–Na 3.88 Å.", "Formation energy: −1.795 eV per atom, from bcc Na (space group Im-3m), hcp Sc (space group P6_3/mmc, ferromagnetic in MS2, unlike the real metal), trigonal Se (space group P3_121) and O₂ molecules.", "Magnetism: no moments survive from a start with parallel spins.", "Band gap (MS2): 4.27 eV, indirect, from Γ to a point near k = (0, 0.07, 0.44). The least direct gap is 4.31 eV, at a point near k = (0, 0.17, 0). Here k is in the reciprocal axes of the conventional cell."]}, "run_times": {"this_calculation": ["The learned potential PET-MAD, first guess at the structure, which DFT may not use (40 atoms): 17 s on 4 vCPUs (AMD EPYC).", "VASP, MS2 single point (40 atoms, 12 k-points, spin-polarised, light settings): 17 min on 4 vCPUs (AMD EPYC).", "VASP, MS2 single point (40 atoms, 36 k-points): 8.3 min on 16 vCPUs (AMD EPYC).", "The learned potential PET-OMat, finite-difference Hessian to precondition DFT's relaxation (40 atoms): 12 s on 4 vCPUs (Intel Xeon).", "VASP, MS2 relaxation (40 atoms, 12 k-points, 5 steps): 18 min on 16 vCPUs (AMD EPYC).", "VASP, MS2 single point with band energies (40 atoms, 24 k-points, bands at 119 k-points): 65 min on 16 vCPUs (AMD EPYC).", "Together these used 26 vCPU-hours."]}}